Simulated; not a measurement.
{"formula": "CsCuCdCl6", "space_group": "P312", "property": "magnetic ground state among collinear orders", "method": {"name": "r²SCAN+rVV10", "program": "dft", "known_error": "On insulators without a U in our tests, it told rightly whether a magnet has a net moment or is an antiferromagnet in 124 of 135, missed measured ordered moments by 0.4 μB on average, and gave an order to 9 of 22 that really have none. Its competing phases and elements may have used any of our builds. Put on one zero, their energies agreed within 0.13 meV per atom in nine of ten, but about one magnetic run in fifty ended in another state."}, "notes": ["The moments are spins alone, and a site's is that within a sphere whose radius is about 0.4 of its atom's shortest bond.", "Without a U, the gap in r²SCAN+rVV10 of a compound with moments on an open d shell can be several times too narrow."], "caution": "Some of these results are doubtful; see the notes after them.", "structure": {"cell": {"a": 6.446, "c": 7.704}, "sites": [["Cs", "1a", 0, 0, 0], ["Cu", "1d", "1/3", "2/3", 0.5], ["Cd", "1f", "2/3", "1/3", 0.5], ["Cl", "6l", 0.031, 0.3808, 0.3198]], "relaxed_in": "r²SCAN+rVV10", "starting_structure": "a calculated one from the Alexandria database"}, "values": {"magnetic_order": "antiferromagnetic", "kind_of_order_is_decided_in_this_method": false, "net_moment_μB_per_formula_unit": 0.0, "site_moments_μB": {"Cu": [0.83, -0.83], "Cl": [0.15, -0.15]}, "list_of_orders": [{"order": "the ground state's order (spins opposed in none of the Cu–Cu pairs at 6.45 Å and all at 7.70 Å)", "energy_meV_per_magnetic_atom": -0.5}, {"order": "parallel spins", "energy_meV_per_magnetic_atom": 0}, {"order": "spins opposed in 2/3 of the Cu–Cu pairs at 6.45 Å and none at 7.70 Å", "energy_meV_per_magnetic_atom": 1.3}, {"order": "spins opposed in 2/3 of the Cu–Cu pairs at 6.45 Å and all at 7.70 Å", "energy_meV_per_magnetic_atom": 1.5}]}, "ground_state": {"method": "r²SCAN+rVV10", "program": "dft", "energy_above_hull_meV_per_atom": 81}, "notes_on_the_results": {"notes": ["By their coarse meshes of k-points, the list's energies can be several meV off.", "The magnetic order is undecided, since the lowest states are too close to rank with confidence. One of them has a net moment of 2.0 μB per formula unit, and the values are for another. Spins are parallel out to 6.45 Å, and opposed in all of the Cu–Cu pairs at 7.70 Å and in all at 10.04 Å. The spins form alternating (001) layers, 7.7 Å apart. With its spins parallel, the net moment is 2.00 μB per formula unit, which counts the spin outside the spheres too.", "This is the lowest state found from five collinear starts. The list's distances and energies, per Cu, are from rougher runs with fewer k-points, on the structure relaxed from parallel spins. With the full k-points, and relaxed only where that promised a gain, this state lies 0.5 meV per Cu below parallel spins. Relaxing this order promised next to no gain, so its structure is the one to which the parallel start relaxed. The gap depends on the order: in r²SCAN+rVV10 and on the same k-points, another state, with a net moment of 2.0 μB per formula unit, has a gap that is 0.05 eV narrower. The list leaves out the state without moments, which lies at +572."]}}